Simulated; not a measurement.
{"formula": "CsHgBeF6", "space_group": "C2", "property": "magnetic ground state among collinear orders", "method": {"name": "r²SCAN", "program": "dft", "known_error": "On insulators without a U in our tests, it told rightly whether a magnet has a net moment or is an antiferromagnet in 124 of 135, missed measured ordered moments by 0.4 μB on average, and gave an order to 9 of 22 that really have none. Its competing phases and elements may have used any of our builds. Put on one zero, their energies agreed within 0.13 meV per atom in nine of ten, but about one magnetic run in fifty ended in another state."}, "notes": ["The moments are spins alone, and a site's is that within a sphere whose radius is about 0.4 of its atom's shortest bond.", "A label such as F2 counts that element's sites, in the structure's order.", "The values with spin–orbit coupling rest on a further run, with no atom moved and the spins started along c. All the others leave it out."], "caution": "Some of these results are doubtful; see the notes after them.", "structure": {"cell": {"a": 5.449, "b": 9.202, "c": 6.35, "beta": 89.68}, "sites": [["Cs", "2a", 0, 0, 0], ["Hg", "2b", 0, 0.3037, 0.5], ["Be", "2b", 0, 0.6297, 0.5], ["F", "4c", 0.1836, 0.5307, 0.3853], ["F", "4c", 0.1531, 0.7288, 0.6525], ["F", "4c", 0.143, 0.302, 0.7884]], "relaxed_in": "r²SCAN", "starting_structure": "a calculated one from the Alexandria database"}, "values": {"magnetic_order": "antiferromagnetic", "kind_of_order_is_decided_in_this_method": true, "net_moment_μB_per_formula_unit": 0.0, "site_moments_μB": {"Hg": [0.3, -0.3], "F2": [0.11, -0.11], "F3": [0.16, -0.16]}, "with_spin_orbit": {"sizes_of_spin_moments_μB": {"Hg": 0.29, "F": {"from": 0.02, "to": 0.15}}}, "without_it_on_the_same_k_points": {"sizes_of_spin_moments_μB": {"Hg": 0.3, "F": {"from": 0.02, "to": 0.16}}}, "list_of_orders": [{"order": "the ground state's order (spins opposed in all of the Hg–Hg pairs at 5.35 Å and none at 6.35 Å)", "energy_meV_per_magnetic_atom": -2.1}, {"order": "spins opposed in all of the Hg–Hg pairs at 5.35 Å and all at 6.35 Å", "energy_meV_per_magnetic_atom": -1.9}, {"order": "spins opposed in half of the Hg–Hg pairs at 5.35 Å and none at 6.35 Å", "energy_meV_per_magnetic_atom": -0.7}, {"order": "spins opposed in half of the Hg–Hg pairs at 5.35 Å and all at 6.35 Å", "energy_meV_per_magnetic_atom": -0.4}, {"order": "parallel spins", "energy_meV_per_magnetic_atom": 0}]}, "ground_state": {"method": "r²SCAN", "program": "dft", "energy_above_hull_meV_per_atom": 39}, "notes_on_the_results": {"notes": ["By their coarse meshes of k-points, the list's energies can be several meV off.", "The crystal's relaxation moved far from the starting structure.", "Spins are opposed in all of the Hg–Hg pairs at 5.35 Å and in none at 5.45 Å. The spins form alternating (010) layers, 4.6 Å apart.", "This is the lowest state found from 11 collinear starts. The list's distances and energies, per Hg, are from rougher runs with fewer k-points, on the structure relaxed from parallel spins. With the full k-points, and relaxed only where that promised a gain, this state lies 2.1 meV per Hg below parallel spins. Relaxing this order promised next to no gain, so its structure is the one to which the parallel start relaxed. The list leaves out further states, from +0.3 up.", "Where a spin is spread over several atoms, as here, the gap in r²SCAN was typically about half of HSE06's in our tests."]}}